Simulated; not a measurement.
{"material": "amorphous Al₄₉B₃₉Si₁₂ oxynitride with 35% N", "nominal_atomic_percent": {"Al": 21.05, "B": 16.76, "N": 19.96, "O": 37.07, "Si": 5.16}, "how_its_cells_were_made": "The learned potential PET-MAD-S 1.6 cooled 6 melts of about 99 atoms (starting temperature 3500 to 3800 K) at 97 to 100 K/ps, with its pressure corrected to DFT's, to 45% of their starting temperature, and then to 300 K in a few ps. VASP, in r²SCAN+rVV10 without spin, then relaxed each glass's atoms and volume at 0 K. Springs kept the hot anions from pairing. So fast a quench leaves more disorder than a real glass has, and the composition may really crystallise or unmix.", "cell": "Number 4 of 6. One cell's values scatter about the glass's.", "atoms_in_the_cell": {"Al": 21, "B": 16, "N": 19, "O": 37, "Si": 5}, "structure": {"method": "A learned potential's quench, last relaxed in r²SCAN+rVV10 by our DFT code.", "cubic_cell_side_angstrom": 10.206, "positions_angstrom": {"Al": [[5.96, 6.01, 4.58], [7.61, 5.15, 6.66], [9.84, 1.96, 1.7], [10.11, 9.46, 0.84], [7.09, 2.36, 8.22], [7.31, 3.14, 3.82], [0.69, 6.11, 5.64], [1.64, 3.39, 4.05], [3.43, 5.56, 3.65], [0.82, 6.77, 2.66], [5.93, 6.19, 1.41], [3.55, 8.3, 2.02], [9.46, 8.68, 3.58], [8.44, 7.15, 1.07], [2.52, 3.09, 1.54], [3.12, 8.94, 9.16], [4.22, 4.87, 6.7], [0.07, 1.37, 4.78], [5.92, 0.56, 5.59], [9.91, 3.42, 6.82], [6.1, 9.61, 9.3]], "B": [[7.89, 0.84, 3.78], [2.58, 6.39, 7.98], [7.43, 7.33, 8.71], [9.34, 5.72, 8.14], [6.37, 8.04, 6.73], [9.15, 8.84, 8.92], [3.11, 1.11, 5.29], [9.67, 9.85, 6.84], [5.78, 4.65, 9.08], [1.7, 0.2, 3.77], [7.57, 0.51, 0.39], [4.14, 9.91, 3.67], [3.79, 1.42, 9.69], [2.3, 0.41, 0.99], [4.25, 6.57, 9.89], [1.49, 8.48, 7.06]], "N": [[9.88, 8.01, 1.88], [3.18, 1.51, 0.77], [4.3, 0.55, 4.76], [9.28, 3.32, 0.52], [3.67, 2.54, 8.77], [4.96, 9.03, 2.97], [0.41, 9.99, 3.89], [2.75, 4.99, 7.77], [8.24, 8.07, 9.7], [7.01, 1.56, 4.59], [9.69, 5.3, 6.77], [6.28, 8.07, 8.19], [7.86, 9.65, 3.43], [6.51, 9.97, 0.9], [7.64, 5.55, 1.03], [7.97, 6.12, 8.21], [5.07, 5.41, 10.01], [2.01, 1.49, 4.46], [3.26, 7.12, 8.99]], "O": [[2.28, 9.28, 7.72], [10.2, 5.55, 9.24], [1.0, 2.86, 2.42], [5.19, 5.83, 3.0], [6.71, 6.84, 5.97], [0.36, 8.85, 6.42], [8.74, 9.4, 7.72], [2.78, 9.7, 3.18], [7.1, 4.62, 4.85], [9.63, 0.89, 6.35], [1.8, 3.93, 0.04], [8.85, 0.61, 0.89], [2.64, 9.27, 0.67], [0.14, 3.14, 5.12], [4.32, 5.86, 5.26], [6.98, 7.61, 2.08], [5.74, 4.7, 7.68], [7.27, 0.92, 9.25], [0.02, 7.08, 4.28], [8.15, 3.3, 7.21], [4.35, 0.14, 9.21], [1.78, 7.07, 6.94], [3.17, 3.93, 2.93], [0.94, 2.97, 7.98], [8.95, 1.79, 3.33], [4.56, 7.42, 0.78], [6.68, 3.59, 9.56], [6.23, 9.15, 6.01], [1.81, 5.14, 4.61], [0.51, 5.41, 1.66], [5.76, 1.57, 7.21], [2.61, 6.95, 2.75], [3.04, 1.17, 6.66], [7.0, 3.19, 2.09], [4.18, 3.28, 6.05], [0.19, 9.14, 9.38], [0.98, 0.61, 1.25]], "Si": [[0.2, 4.58, 0.34], [6.56, 9.15, 2.42], [2.25, 3.62, 8.62], [7.7, 3.93, 0.82], [4.19, 2.14, 7.18]]}}, "density": {"method": "The volume that VASP's r²SCAN+rVV10 gave after the learned potential's quench.", "known_error": "It was 4% from the measured density (root mean square) in 45 oxide glasses and dense films.", "g_per_cm3": 2.71}, "thermal_conductivity": {"method": "Calculated by the harmonic theory of Allen and Feldman, in r²SCAN+rVV10 without spin, by our plane-wave PAW DFT code. That relaxed the cell's atoms again at its volume, to 0.003 eV/Å, and found its force constants by perturbation theory, at 500 eV and Γ. They were interpolated to 4×4×4 wavevectors, with the long-ranged forces of the Born charges. A mode's diffusivity sums its couplings to the others by the heat flux, and we gave that sum's delta function a Gaussian's standard deviation of 1.8 meV, which is four spacings of the lower half of the modes. The modes have Bose–Einstein statistics, and the structure is frozen at every temperature. Anharmonicity, the long free paths of sound waves, any electrons' heat and a film's interfaces are left out.", "known_error": "It usually reads low, and it failed its check on films. For about 55 bulk oxide glasses at room temperature, it gave a median 0.8 of the measured value, and 0.65 to 1.1 for eight in ten. About a quarter of those were measured as diffusivities, which we multiplied by our own heat capacities. For 19 oxide and nitride films the median was 0.8 too, but that range was 0.5 to 1.6, and it predicted the changes between one laboratory's films no better than assuming none. In–Zn and In–Ga–Zn oxides read 0.45 to 0.75, and no oxide of Hf or Zr could be checked. Other temperatures are nearly unchecked, and the cold values can be much lower still, as Si₃N₄'s was at 100 K.", "at_300_k_w_per_m_k": 1.14, "along_x_y_and_z_at_300_k_w_per_m_k": [1.11, 1.21, 1.1], "by_temperature_w_per_m_k": {"100 K": 0.459, "150 K": 0.705, "200 K": 0.894, "250 K": 1.03, "300 K": 1.14, "400 K": 1.28, "500 K": 1.36, "600 K": 1.42}}, "dielectric_response": {"method": "Perturbation theory in r²SCAN+rVV10 by our DFT code, on a shifted 2×2×2 mesh, with the ions' part from the harmonic modes at Γ. One soft mode can dominate that part in a cell.", "known_error": "These weren't themselves checked against measurements. In 356 oxide cells both constants were a median 2% above those of a method in VASP, whose static constant erred by about 25% against measured oxides. That one was 1.6 to 1.8 times too high for five of nine films with much La or Zr, and only 0.4 to 0.6 of the four highest measured constants, those of Nb₂O₅, SrTa₂O₆, LaLuO₃ and a bismuth borate.", "electronic_dielectric_constant": 3.03, "static_dielectric_constant": 8.04, "mean_born_charges_e": {"Al": 2.81, "B": 2.06, "N": -2.1, "O": -1.84, "Si": 3.2}}, "run_times": ["r²SCAN+rVV10 relaxation, perturbation theory with a field and Allen–Feldman sums in our DFT code (98 atoms): 318 s on 16 vCPUs (AMD EPYC)."]}